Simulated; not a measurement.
{"formula": "Cs2Bi2Al2O7", "space_group": "P-3m1", "property": "band gap", "method": {"name": "HSE06, without phonons or spin–orbit coupling, but for the values that name the coupling", "program": "dft", "known_error": "In our tests on crystals other than halides to which it gave 4 to 6 eV, HSE06 missed 14 measured band gaps by 0.4 eV on average, nearly always too narrow, and 28 edges of absorption by as much, either way."}, "notes": ["HSE06's band edges were sought on its k-mesh, at points where the ground state's bands lie at or near their edges, and where its own levels pointed to a narrower gap. So a place that symmetry doesn't fix is usually taken from those bands, and is only rough.", "The change that spin–orbit coupling makes to the gap is from HSE06 made self-consistent with it.", "Coordinates of k are in the reciprocal axes of the conventional cell."], "values": {"band_gap_eV": 4.71, "gap_type": "indirect, but nearly direct", "valence_top_at": "near k = (0.27, 0.27, 0)", "conduction_bottom_at": "K", "least_direct_gap_eV": 4.73, "least_direct_gap_at": "K", "band_gap_with_spin_orbit_eV": 4.65, "least_direct_gap_with_spin_orbit_eV": 4.67}, "structure": {"cell": {"a": 5.831, "c": 8.864}, "sites": [["Cs", "2d", "1/3", "2/3", 0.4068], ["Bi", "2d", "1/3", "2/3", 0.8623], ["Al", "2c", 0, 0, 0.1951], ["O", "1a", 0, 0, 0], ["O", "6i", 0.1639, 0.8361, 0.7333]], "relaxed_in": "r²SCAN", "starting_structure": "a calculated one, made by putting other elements into a structure from the Materials Project or the Crystallography Open Database and relaxing it with the learned potential PET-OMat"}, "ground_state": {"method": "r²SCAN", "program": "dft", "energy_above_hull_meV_per_atom": 0, "band_gap_eV": 3.81, "band_gap_with_spin_orbit_eV": 3.75, "magnetic_order": "none"}, "notes_on_the_results": {"notes": ["At their nearest, the two edges' k-points lie 0.14 Å⁻¹ apart."]}, "run_times": {"this_property": ["HSE06 single point with band energies, 2 runs (13 atoms): 10 s (36 k-points, bands at 6 k-points) and 12 s (18 k-points, bands at 1 k-point) on 16 vCPUs.", "HSE06+SOC single point with band energies (13 atoms, 18 k-points, bands at 1 k-point): 25 s on 16 vCPUs (AMD EPYC).", "Together these used 13 vCPU-minutes."]}}